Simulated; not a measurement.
{"material": "amorphous MgSiO₃ on Ge₇Sn", "family": "amorphous insulators on silicon, germanium and other cubic channels", "design": {"channel": "Ge7Sn", "host": "Mg", "guest": "Si", "share": 0.5, "nitrogen": 0}, "what": "one periodic stack of amorphous MgSiO₃ and Ge₇Sn(001), with two interfaces", "formula": "Mg31Sn12Ge76O109Si31", "method": "A stack is periodic, with two abrupt interfaces on Ge₇Sn(001), and has no native oxide, interlayer, hydrogen or fixed charge. The insulator has just enough extra anions to take the electrons of the faces' cut bonds. The channel is an unstrained, ordered cell of eight atoms, and not a random alloy. The insulator was melted and quenched between the faces by the learned potential PET-MAD, with every mass set to 25 u, under restraints that keep the channel whole, its back bonds free of anions, the anions apart and the film unpolarised. Then r²SCAN relaxed it for up to about eight steps at one k-point, with the channel's inner planes held, and lined up the two sides by the potentials at their atoms. The insulator's edges are medians over 6 cells of the glass alone, which PET-MAD quenched and r²SCAN relaxed. They are from PBE0 with 1/ε∞ of exact exchange, in one snapshot of PET-MAD's zero-point and 300 K vibrations. The channel's edges are HSE06's at r²SCAN's lattice, with the valence edge raised as spin–orbit coupling raises r²SCAN's. The code is our DFT code, but for the channel's lattice and spin–orbit shift and the glass's ε∞, which are VASP's.", "check_against_measurements": {"summary": "This method failed its check, against internal photoemission from one group on 12 channels and photoemission from seven groups on silicon. Between channels, a change in the insulator's conduction edge over the channel's valence edge was 0.68 eV off (root mean square), where 0.5 was allowed and predicting no change gives 0.70. A change of insulator was 0.69 eV off for electrons, against 0.64, and 0.87 for holes, against 0.92. Without silica, both were about twice as far off as predicting no change. Against internal photoemission, the conduction edges of insulators other than silica lay 0.5 eV too low on silicon, on average, and 0.5 eV too high on germanium. Barriers for holes were 0.7 eV too high on average, and Al₂O₃'s and HfO₂'s on silicon 0.9 to 2.3 eV too high. Nine of the alloy channels weren't compared, SiGe among them. The channel's gap, which the barrier for electrons subtracts, is unchecked, as are the density, the permittivity and the bonds.", "properties": {}}, "caveats": ["The potential feels no long-range field, and it sets where the ions near the interface end up, and so the interface's dipole. Melting eight pairs again in r²SCAN moved their mean barriers by up to 0.7 eV, and the standard errors leave that out.", "A stack has a gap if r²SCAN gives it over 0.3 eV at its one k-point. The others are averaged in, and the mean is unsound if they are the majority.", "By our own rule, a cell is partly crystallised if its cations' strongest Bragg peak is over half a perfect crystal's. Glassy ones have 0.15 to 0.4 of it, and some lie between.", "The hybrid's gaps of these glasses can miss those of real films by about 2 eV either way. Silica's is 9.9 eV against a measured 8.9 (Afanas'ev and Stesmans, 2000)."], "caution": "Some of these results are doubtful; see the notes after them.", "this_stack": {"electron_barrier_ev": 3.808, "hole_barrier_ev": 4.033, "r2scan_gap_at_one_k_point_ev": 0.352}, "mean_of_all_stacks": {"electron_barrier_ev": 3.908, "hole_barrier_ev": 3.934, "percent_with_a_gap": 70.0}, "partly_crystallised": false, "strongest_bragg_peak_of_the_cations": 0.204, "mean_atom_of_the_channel_faces": {"bonds_to_insulator_anions": 1.938, "bonds_to_insulator_cations": 0.062, "bonds_along_the_face": 0.0, "share_with_under_four_bonds": 0.125}, "largest_force_left_ev_angstrom": 0.174, "quench_ps": 13.8, "structure_from_learned_potential": {"lattice_angstrom": [[11.592, 0.0, 0.0], [0.0, 11.592, 0.0], [0.0, 0.0, 33.667]], "sites_fractional": [["Ge", 0.982, 0.9589, 0.4571], ["Ge", 0.2623, 0.2773, 0.4315], ["Ge", 0.0133, 0.4595, 0.4311], ["Ge", 0.2627, 0.7762, 0.4193], ["Ge", 0.4784, 0.958, 0.4407], ["Ge", 0.7758, 0.332, 0.4601], ["Ge", 0.4842, 0.4566, 0.4344], ["Ge", 0.761, 0.7708, 0.4334], ["Ge", 0.1436, 0.3783, 0.3818], ["Sn", 0.3809, 0.1175, 0.394], ["Ge", 0.1036, 0.8914, 0.3886], ["Sn", 0.3943, 0.6196, 0.3873], ["Ge", 0.6364, 0.3509, 0.3915], ["Sn", 0.9065, 0.1226, 0.3985], ["Ge", 0.627, 0.8828, 0.39], ["Sn", 0.8813, 0.6148, 0.3938], ["Ge", 0.0082, 0.2535, 0.3449], ["Ge", 0.2437, 0.0002, 0.3461], ["Ge", 0.0008, 0.7502, 0.3456], ["Ge", 0.2558, 0.506, 0.3416], ["Ge", 0.5029, 0.2486, 0.3457], ["Ge", 0.755, 0.0088, 0.3482], ["Ge", 0.5145, 0.7592, 0.344], ["Ge", 0.7429, 0.4938, 0.3472], ["Ge", 0.125, 0.125, 0.3027], ["Ge", 0.375, 0.375, 0.3027], ["Ge", 0.125, 0.625, 0.3027], ["Ge", 0.375, 0.875, 0.3027], ["Ge", 0.625, 0.125, 0.3027], ["Ge", 0.875, 0.375, 0.3027], ["Ge", 0.625, 0.625, 0.3027], ["Ge", 0.875, 0.875, 0.3027], ["Ge", 0.0041, 0.9959, 0.2611], ["Ge", 0.2459, 0.2541, 0.2611], ["Ge", 0.0041, 0.4959, 0.2611], ["Ge", 0.2459, 0.7541, 0.2611], ["Ge", 0.5041, 0.9959, 0.2611], ["Ge", 0.7459, 0.2541, 0.2611], ["Ge", 0.5041, 0.4959, 0.2611], ["Ge", 0.7459, 0.7541, 0.2611], ["Ge", 0.125, 0.375, 0.2166], ["Sn", 0.375, 0.125, 0.2166], ["Ge", 0.125, 0.875, 0.2166], ["Sn", 0.375, 0.625, 0.2166], ["Ge", 0.625, 0.375, 0.2166], ["Sn", 0.875, 0.125, 0.2166], ["Ge", 0.625, 0.875, 0.2166], ["Sn", 0.875, 0.625, 0.2166], ["Ge", 0.0041, 0.2541, 0.1722], ["Ge", 0.2459, 0.9959, 0.1722], ["Ge", 0.0041, 0.7541, 0.1722], ["Ge", 0.2459, 0.4959, 0.1722], ["Ge", 0.5041, 0.2541, 0.1722], ["Ge", 0.7459, 0.9959, 0.1722], ["Ge", 0.5041, 0.7541, 0.1722], ["Ge", 0.7459, 0.4959, 0.1722], ["Ge", 0.125, 0.125, 0.1305], ["Ge", 0.375, 0.375, 0.1305], ["Ge", 0.125, 0.625, 0.1305], ["Ge", 0.375, 0.875, 0.1305], ["Ge", 0.625, 0.125, 0.1305], ["Ge", 0.875, 0.375, 0.1305], ["Ge", 0.625, 0.625, 0.1305], ["Ge", 0.875, 0.875, 0.1305], ["Ge", 0.0074, 0.9941, 0.0847], ["Ge", 0.2448, 0.2543, 0.0879], ["Ge", 0.9808, 0.519, 0.0871], ["Ge", 0.2576, 0.7417, 0.0892], ["Ge", 0.4872, 0.0119, 0.0898], ["Ge", 0.7583, 0.2426, 0.088], ["Ge", 0.5167, 0.4854, 0.0859], ["Ge", 0.7375, 0.7598, 0.09], ["Ge", 0.1118, 0.3836, 0.0534], ["Sn", 0.3714, 0.1344, 0.0369], ["Ge", 0.1405, 0.8623, 0.045], ["Sn", 0.3865, 0.6132, 0.0416], ["Ge", 0.6528, 0.3669, 0.0409], ["Sn", 0.8766, 0.1196, 0.0362], ["Ge", 0.6025, 0.8785, 0.052], ["Sn", 0.8423, 0.6662, 0.0296], ["Ge", 0.9893, 0.2928, 0.003], ["Ge", 0.2857, 0.9534, 0.0009], ["Ge", 0.0399, 0.7253, 0.9993], ["Ge", 0.2211, 0.5022, 0.0061], ["Ge", 0.5263, 0.2513, 0.9953], ["Ge", 0.737, 0.9623, 0.0058], ["Ge", 0.4992, 0.766, 0.0002], ["Ge", 0.7723, 0.4789, 0.9892], ["O", 0.288, 0.2063, 0.9557], ["O", 0.9075, 0.5725, 0.6106], ["Mg", 0.8175, 0.6342, 0.566], ["O", 0.0797, 0.5914, 0.9026], ["Mg", 0.5926, 0.5136, 0.5756], ["Mg", 0.3462, 0.4206, 0.5226], ["O", 0.133, 0.5617, 0.6406], ["Si", 0.5821, 0.7458, 0.5924], ["O", 0.1325, 0.9583, 0.7237], ["Si", 0.0124, 0.2107, 0.6882], ["O", 0.5257, 0.7937, 0.634], ["O", 0.3188, 0.0398, 0.6508], ["Si", 0.2274, 0.9512, 0.5424], ["O", 0.8739, 0.9806, 0.8733], ["Si", 0.0235, 0.2758, 0.866], ["Mg", 0.8359, 0.7503, 0.856], ["O", 0.6952, 0.6712, 0.6033], ["Si", 0.3139, 0.5263, 0.8114], ["O", 0.1687, 0.3222, 0.6204], ["O", 0.0256, 0.2352, 0.8199], ["O", 0.991, 0.5095, 0.7992], ["Si", 0.0797, 0.7292, 0.9064], ["O", 0.498, 0.6563, 0.569], ["Si", 0.6163, 0.6356, 0.7449], ["O", 0.2993, 0.698, 0.6121], ["O", 0.5738, 0.256, 0.6223], ["O", 0.3663, 0.3766, 0.459], ["Si", 0.6194, 0.7329, 0.9147], ["O", 0.8225, 0.5077, 0.695], ["Mg", 0.8633, 0.86, 0.9409], ["O", 0.266, 0.5778, 0.5189], ["O", 0.5616, 0.1779, 0.9492], ["Mg", 0.4069, 0.2448, 0.7879], ["O", 0.1592, 0.2738, 0.8832], ["Mg", 0.8084, 0.5059, 0.7953], ["O", 0.6851, 0.4501, 0.6214], ["O", 0.7558, 0.1432, 0.909], ["Mg", 0.1505, 0.1838, 0.5149], ["O", 0.8343, 0.0529, 0.7923], ["O", 0.5608, 0.4981, 0.7404], ["O", 0.3597, 0.9692, 0.8952], ["O", 0.8958, 0.7778, 0.548], ["Si", 0.6981, 0.3191, 0.6364], ["O", 0.6333, 0.4809, 0.8144], ["O", 0.153, 0.2376, 0.6933], ["O", 0.7522, 0.7756, 0.9073], ["O", 0.3748, 0.6415, 0.8259], ["Si", 0.3325, 0.3332, 0.9482], ["O", 0.2316, 0.8077, 0.7693], ["Mg", 0.7265, 0.5131, 0.8871], ["O", 0.819, 0.834, 0.9968], ["Si", 0.6738, 0.5654, 0.487], ["O", 0.0243, 0.124, 0.6499], ["O", 0.5423, 0.7028, 0.7781], ["O", 0.9197, 0.0196, 0.9485], ["O", 0.7133, 0.3143, 0.685], ["O", 0.0783, 0.4981, 0.4773], ["O", 0.47, 0.9088, 0.8275], ["O", 0.3023, 0.5937, 0.6857], ["Mg", 0.2466, 0.431, 0.6557], ["O", 0.7506, 0.6283, 0.7574], ["O", 0.9665, 0.1379, 0.7256], ["Mg", 0.7738, 0.588, 0.6467], ["O", 0.1021, 0.891, 0.5541], ["O", 0.1508, 0.2413, 0.4617], ["O", 0.7085, 0.5479, 0.5326], ["Si", 0.1597, 0.6092, 0.4893], ["Mg", 0.2766, 0.9133, 0.6876], ["Si", 0.5366, 0.8051, 0.6822], ["O", 0.8183, 0.7315, 0.6786], ["O", 0.3236, 0.2262, 0.8364], ["O", 0.4965, 0.0361, 0.5883], ["O", 0.3672, 0.3553, 0.9015], ["O", 0.2643, 0.2105, 0.7612], ["Si", 0.1364, 0.9126, 0.7692], ["Mg", 0.8867, 0.6417, 0.7203], ["O", 0.0034, 0.7788, 0.8693], ["O", 0.3922, 0.8595, 0.9794], ["O", 0.1376, 0.0137, 0.8884], ["Mg", 0.1413, 0.1466, 0.9326], ["O", 0.8304, 0.3542, 0.7554], ["O", 0.8478, 0.8755, 0.4592], ["O", 0.6737, 0.9784, 0.956], ["O", 0.2612, 0.0391, 0.5798], ["Mg", 0.4899, 0.9323, 0.5384], ["Mg", 0.1937, 0.1637, 0.6386], ["O", 0.4694, 0.3887, 0.5658], ["O", 0.4228, 0.8457, 0.7045], ["O", 0.2178, 0.5582, 0.7772], ["O", 0.9201, 0.4252, 0.9848], ["Si", 0.8235, 0.3755, 0.7073], ["O", 0.5851, 0.0307, 0.8833], ["Si", 0.0421, 0.5638, 0.6026], ["Mg", 0.1824, 0.1594, 0.8093], ["Mg", 0.0558, 0.4442, 0.9357], ["Si", 0.2336, 0.6687, 0.6508], ["O", 0.8461, 0.8905, 0.7325], ["O", 0.3669, 0.852, 0.4481], ["O", 0.6007, 0.6223, 0.8859], ["Si", 0.5529, 0.4176, 0.7816], ["O", 0.0802, 0.6817, 0.5803], ["O", 0.0627, 0.4568, 0.5724], ["O", 0.2093, 0.9834, 0.956], ["Mg", 0.2053, 0.6848, 0.7282], ["O", 0.8291, 0.5834, 0.8492], ["O", 0.416, 0.419, 0.6411], ["O", 0.0509, 0.6053, 0.7321], ["Si", 0.4786, 0.9316, 0.8738], ["O", 0.0574, 0.2741, 0.9579], ["Mg", 0.0376, 0.9406, 0.8481], ["Si", 0.2813, 0.3256, 0.8657], ["O", 0.535, 0.9858, 0.4864], ["O", 0.2349, 0.4352, 0.9577], ["Si", 0.8619, 0.9189, 0.7793], ["Si", 0.218, 0.304, 0.7302], ["O", 0.6205, 0.8471, 0.5615], ["O", 0.7845, 0.8503, 0.8121], ["O", 0.7953, 0.0463, 0.5693], ["O", 0.684, 0.7002, 0.4728], ["Mg", 0.9051, 0.2046, 0.7748], ["O", 0.6493, 0.887, 0.6905], ["Si", 0.6386, 0.0843, 0.9264], ["Si", 0.3743, 0.0709, 0.6074], ["O", 0.1598, 0.9988, 0.8059], ["Mg", 0.9148, 0.1386, 0.5967], ["O", 0.333, 0.8586, 0.5402], ["Mg", 0.545, 0.6271, 0.832], ["Si", 0.1236, 0.3298, 0.5749], ["Si", 0.2319, 0.9351, 0.9103], ["O", 0.9719, 0.1743, 0.8931], ["O", 0.9994, 0.8783, 0.786], ["O", 0.0768, 0.7136, 0.5051], ["O", 0.5609, 0.2831, 0.7758], ["O", 0.9732, 0.3956, 0.8811], ["Mg", 0.9853, 0.9897, 0.6942], ["O", 0.2447, 0.4464, 0.8434], ["O", 0.4427, 0.3677, 0.9759], ["O", 0.7285, 0.4734, 0.9411], ["Mg", 0.4402, 0.493, 0.6939], ["O", 0.3154, 0.38, 0.7102], ["O", 0.0422, 0.2181, 0.5643], ["O", 0.8572, 0.9526, 0.6601], ["Mg", 0.7778, 0.8985, 0.5494], ["O", 0.2073, 0.0319, 0.5052], ["O", 0.9188, 0.3363, 0.4373], ["O", 0.2245, 0.3203, 0.5415], ["O", 0.365, 0.2134, 0.6086], ["O", 0.1819, 0.7733, 0.677], ["Mg", 0.9914, 0.5434, 0.8553], ["O", 0.5246, 0.8228, 0.8985], ["O", 0.4124, 0.4343, 0.7945], ["O", 0.7609, 0.491, 0.4583], ["Mg", 0.3974, 0.7952, 0.7918], ["Mg", 0.6627, 0.1094, 0.5964], ["O", 0.2041, 0.7971, 0.9065], ["O", 0.5767, 0.6738, 0.6996], ["Si", 0.0355, 0.7706, 0.547], ["Si", 0.8826, 0.0786, 0.9081], ["O", 0.2051, 0.6588, 0.4469], ["O", 0.5414, 0.5145, 0.48], ["O", 0.1118, 0.3789, 0.7495], ["Mg", 0.3361, 0.6943, 0.558], ["O", 0.784, 0.2302, 0.6155], ["Si", 0.7877, 0.8643, 0.6866], ["O", 0.9398, 0.3265, 0.6839], ["O", 0.1186, 0.6003, 0.985], ["Si", 0.0851, 0.5095, 0.7649], ["Mg", 0.7357, 0.9974, 0.8399], ["O", 0.5911, 0.7137, 0.962], ["Si", 0.4532, 0.324, 0.6086], ["O", 0.0104, 0.7704, 0.9478]]}, "structure_after_r2scan": {"lattice_angstrom": [[11.592, 0.0, 0.0], [0.0, 11.592, 0.0], [0.0, 0.0, 33.667]], "sites_fractional": [["Ge", 0.9767, 0.9616, 0.4565], ["Ge", 0.2606, 0.2881, 0.4334], ["Ge", 0.0103, 0.4636, 0.436], ["Ge", 0.2572, 0.7818, 0.4202], ["Ge", 0.4707, 0.9644, 0.4416], ["Ge", 0.7778, 0.3385, 0.4678], ["Ge", 0.4838, 0.4615, 0.4349], ["Ge", 0.7572, 0.7695, 0.4326], ["Ge", 0.1344, 0.3825, 0.3822], ["Sn", 0.3759, 0.126, 0.3917], ["Ge", 0.1009, 0.8975, 0.3882], ["Sn", 0.3873, 0.6238, 0.3885], ["Ge", 0.6396, 0.3472, 0.3933], ["Sn", 0.8984, 0.1147, 0.3977], ["Ge", 0.6226, 0.8833, 0.3884], ["Sn", 0.8828, 0.6145, 0.3921], ["Ge", 0.0036, 0.2508, 0.3457], ["Ge", 0.2431, 0.9991, 0.3456], ["Ge", 0.0026, 0.7526, 0.3456], ["Ge", 0.2546, 0.5046, 0.3423], ["Ge", 0.5065, 0.2533, 0.3455], ["Ge", 0.7534, 0.0069, 0.3472], ["Ge", 0.5106, 0.7569, 0.344], ["Ge", 0.7411, 0.4916, 0.3476], ["Ge", 0.125, 0.125, 0.3027], ["Ge", 0.375, 0.375, 0.3027], ["Ge", 0.125, 0.625, 0.3027], ["Ge", 0.375, 0.875, 0.3027], ["Ge", 0.625, 0.125, 0.3027], ["Ge", 0.875, 0.375, 0.3027], ["Ge", 0.625, 0.625, 0.3027], ["Ge", 0.875, 0.875, 0.3027], ["Ge", 0.0041, 0.9959, 0.2611], ["Ge", 0.2459, 0.2541, 0.2611], ["Ge", 0.0041, 0.4959, 0.2611], ["Ge", 0.2459, 0.7541, 0.2611], ["Ge", 0.5041, 0.9959, 0.2611], ["Ge", 0.7459, 0.2541, 0.2611], ["Ge", 0.5041, 0.4959, 0.2611], ["Ge", 0.7459, 0.7541, 0.2611], ["Ge", 0.125, 0.375, 0.2166], ["Sn", 0.375, 0.125, 0.2166], ["Ge", 0.125, 0.875, 0.2166], ["Sn", 0.375, 0.625, 0.2166], ["Ge", 0.625, 0.375, 0.2166], ["Sn", 0.875, 0.125, 0.2166], ["Ge", 0.625, 0.875, 0.2166], ["Sn", 0.875, 0.625, 0.2166], ["Ge", 0.0041, 0.2541, 0.1722], ["Ge", 0.2459, 0.9959, 0.1722], ["Ge", 0.0041, 0.7541, 0.1722], ["Ge", 0.2459, 0.4959, 0.1722], ["Ge", 0.5041, 0.2541, 0.1722], ["Ge", 0.7459, 0.9959, 0.1722], ["Ge", 0.5041, 0.7541, 0.1722], ["Ge", 0.7459, 0.4959, 0.1722], ["Ge", 0.125, 0.125, 0.1305], ["Ge", 0.375, 0.375, 0.1305], ["Ge", 0.125, 0.625, 0.1305], ["Ge", 0.375, 0.875, 0.1305], ["Ge", 0.625, 0.125, 0.1305], ["Ge", 0.875, 0.375, 0.1305], ["Ge", 0.625, 0.625, 0.1305], ["Ge", 0.875, 0.875, 0.1305], ["Ge", 0.0054, 0.9953, 0.086], ["Ge", 0.2462, 0.254, 0.0887], ["Ge", 0.9851, 0.5141, 0.089], ["Ge", 0.2567, 0.7423, 0.089], ["Ge", 0.4886, 0.0105, 0.0905], ["Ge", 0.7539, 0.245, 0.0883], ["Ge", 0.5143, 0.4864, 0.0862], ["Ge", 0.737, 0.7603, 0.0905], ["Ge", 0.1131, 0.3811, 0.0538], ["Sn", 0.3736, 0.1349, 0.0374], ["Ge", 0.1349, 0.8641, 0.0466], ["Sn", 0.3864, 0.6134, 0.0401], ["Ge", 0.6468, 0.3671, 0.041], ["Sn", 0.8708, 0.1183, 0.0374], ["Ge", 0.6042, 0.8805, 0.0519], ["Sn", 0.852, 0.6497, 0.0373], ["Ge", 0.991, 0.2857, 0.005], ["Ge", 0.2746, 0.9597, 0.0035], ["Ge", 0.032, 0.7282, 0.0022], ["Ge", 0.2167, 0.5036, 0.0072], ["Ge", 0.5198, 0.2563, 0.9941], ["Ge", 0.7357, 0.962, 0.005], ["Ge", 0.4931, 0.7753, 0.001], ["Ge", 0.7761, 0.4782, 0.9938], ["O", 0.2861, 0.2082, 0.9514], ["O", 0.8916, 0.5838, 0.6122], ["Mg", 0.8048, 0.6499, 0.5675], ["O", 0.067, 0.5872, 0.9052], ["Mg", 0.5738, 0.5302, 0.5762], ["Mg", 0.333, 0.4365, 0.5236], ["O", 0.1167, 0.5766, 0.6427], ["Si", 0.5697, 0.7665, 0.596], ["O", 0.1136, 0.9729, 0.724], ["Si", 0.9957, 0.2271, 0.6896], ["O", 0.5122, 0.8104, 0.6379], ["O", 0.3016, 0.0549, 0.6513], ["Si", 0.2136, 0.9692, 0.5439], ["O", 0.8724, 0.9815, 0.8714], ["Si", 0.0052, 0.2807, 0.8678], ["Mg", 0.8283, 0.7568, 0.8557], ["O", 0.6899, 0.7018, 0.6054], ["Si", 0.297, 0.5426, 0.8127], ["O", 0.1504, 0.3396, 0.6214], ["O", 0.0068, 0.2442, 0.8215], ["O", 0.9773, 0.5177, 0.8009], ["Si", 0.0708, 0.7253, 0.909], ["O", 0.4878, 0.676, 0.5724], ["Si", 0.5992, 0.6481, 0.7479], ["O", 0.285, 0.7109, 0.6138], ["O", 0.557, 0.2775, 0.6237], ["O", 0.3618, 0.387, 0.4599], ["Si", 0.609, 0.7356, 0.9119], ["O", 0.8057, 0.5235, 0.6964], ["Mg", 0.8564, 0.8527, 0.9416], ["O", 0.2576, 0.5958, 0.5213], ["O", 0.5607, 0.1901, 0.9475], ["Mg", 0.3924, 0.2487, 0.7896], ["O", 0.1403, 0.2945, 0.8852], ["Mg", 0.7905, 0.5169, 0.7972], ["O", 0.6616, 0.476, 0.624], ["O", 0.748, 0.1375, 0.906], ["Mg", 0.1377, 0.2, 0.517], ["O", 0.8182, 0.0639, 0.7935], ["O", 0.5423, 0.5119, 0.7428], ["O", 0.3583, 0.9561, 0.9009], ["O", 0.8826, 0.7965, 0.5512], ["Si", 0.6798, 0.3441, 0.6376], ["O", 0.6161, 0.4953, 0.8157], ["O", 0.1366, 0.253, 0.6939], ["O", 0.7419, 0.7794, 0.9065], ["O", 0.3572, 0.6574, 0.8279], ["Si", 0.3244, 0.3381, 0.947], ["O", 0.2146, 0.8218, 0.7697], ["Mg", 0.7249, 0.5163, 0.8912], ["O", 0.8138, 0.8346, 0.9967], ["Si", 0.6668, 0.5732, 0.4884], ["O", 0.0044, 0.142, 0.6507], ["O", 0.5268, 0.7165, 0.7813], ["O", 0.9066, 0.014, 0.9479], ["O", 0.6957, 0.3318, 0.6858], ["O", 0.0722, 0.5104, 0.4813], ["O", 0.4405, 0.9375, 0.8254], ["O", 0.285, 0.6095, 0.6877], ["Mg", 0.2294, 0.4464, 0.6574], ["O", 0.7341, 0.6406, 0.7596], ["O", 0.9504, 0.1531, 0.7268], ["Mg", 0.7583, 0.6076, 0.6486], ["O", 0.0901, 0.9077, 0.5568], ["O", 0.1498, 0.2568, 0.4638], ["O", 0.6946, 0.5637, 0.5349], ["Si", 0.1492, 0.6254, 0.4925], ["Mg", 0.2598, 0.9286, 0.6884], ["Si", 0.5199, 0.8193, 0.6861], ["O", 0.8012, 0.7467, 0.6813], ["O", 0.2992, 0.2411, 0.8366], ["O", 0.4806, 0.0606, 0.5889], ["O", 0.3534, 0.3698, 0.9004], ["O", 0.2515, 0.2203, 0.7607], ["Si", 0.1203, 0.9267, 0.7693], ["Mg", 0.8698, 0.6553, 0.7226], ["O", 0.9965, 0.7787, 0.872], ["O", 0.3812, 0.8663, 0.9831], ["O", 0.1379, 0.0094, 0.8889], ["Mg", 0.1385, 0.1455, 0.9311], ["O", 0.8118, 0.3678, 0.7566], ["O", 0.8478, 0.8724, 0.4552], ["O", 0.6591, 0.9852, 0.9577], ["O", 0.2454, 0.0625, 0.58], ["Mg", 0.478, 0.9531, 0.5401], ["Mg", 0.1751, 0.1801, 0.6389], ["O", 0.4533, 0.4055, 0.5668], ["O", 0.4048, 0.8604, 0.7078], ["O", 0.202, 0.5738, 0.7781], ["O", 0.919, 0.4154, 0.9865], ["Si", 0.8061, 0.3915, 0.7086], ["O", 0.5723, 0.0308, 0.8843], ["Si", 0.0268, 0.5804, 0.6046], ["Mg", 0.1627, 0.1738, 0.8077], ["Mg", 0.0454, 0.4355, 0.9368], ["Si", 0.2178, 0.6838, 0.6524], ["O", 0.8352, 0.9065, 0.7335], ["O", 0.3583, 0.8619, 0.4494], ["O", 0.5915, 0.614, 0.8895], ["Si", 0.5341, 0.4313, 0.7839], ["O", 0.063, 0.7025, 0.5849], ["O", 0.0523, 0.4786, 0.5727], ["O", 0.1995, 0.9839, 0.9578], ["Mg", 0.1866, 0.6988, 0.7293], ["O", 0.8181, 0.5901, 0.8511], ["O", 0.3979, 0.4393, 0.6419], ["O", 0.0334, 0.6165, 0.7338], ["Si", 0.4663, 0.9353, 0.8714], ["O", 0.0548, 0.2658, 0.9595], ["Mg", 0.0344, 0.9409, 0.8489], ["Si", 0.2619, 0.3423, 0.8659], ["O", 0.5229, 0.0001, 0.487], ["O", 0.2237, 0.4346, 0.9591], ["Si", 0.849, 0.9308, 0.7807], ["Si", 0.205, 0.3167, 0.7308], ["O", 0.6042, 0.8712, 0.5662], ["O", 0.7721, 0.8584, 0.8125], ["O", 0.7802, 0.0685, 0.5738], ["O", 0.6774, 0.706, 0.4722], ["Mg", 0.8845, 0.2167, 0.7758], ["O", 0.6321, 0.8999, 0.6961], ["Si", 0.63, 0.0869, 0.9263], ["Si", 0.3578, 0.0909, 0.6085], ["O", 0.1455, 0.0127, 0.806], ["Mg", 0.8982, 0.1675, 0.5975], ["O", 0.3211, 0.8787, 0.5429], ["Mg", 0.5283, 0.6425, 0.8364], ["Si", 0.1093, 0.3498, 0.5757], ["Si", 0.2263, 0.9295, 0.9133], ["O", 0.9685, 0.1721, 0.895], ["O", 0.9861, 0.8894, 0.7874], ["O", 0.064, 0.7259, 0.5094], ["O", 0.5437, 0.2966, 0.7785], ["O", 0.9444, 0.3957, 0.8833], ["Mg", 0.9654, 0.006, 0.6944], ["O", 0.2243, 0.4634, 0.8442], ["O", 0.4337, 0.3716, 0.9755], ["O", 0.7286, 0.4855, 0.9462], ["Mg", 0.4235, 0.5098, 0.6955], ["O", 0.3012, 0.394, 0.711], ["O", 0.0259, 0.2402, 0.5646], ["O", 0.8343, 0.9668, 0.6609], ["Mg", 0.7679, 0.9122, 0.5655], ["O", 0.1906, 0.0463, 0.506], ["O", 0.9212, 0.3434, 0.4465], ["O", 0.212, 0.3372, 0.5431], ["O", 0.3477, 0.233, 0.6114], ["O", 0.1646, 0.7889, 0.6779], ["Mg", 0.9784, 0.5441, 0.8573], ["O", 0.5248, 0.8119, 0.8826], ["O", 0.3946, 0.4491, 0.7969], ["O", 0.7565, 0.4957, 0.4624], ["Mg", 0.3813, 0.8115, 0.7914], ["Mg", 0.6455, 0.137, 0.597], ["O", 0.196, 0.7917, 0.9103], ["O", 0.5579, 0.6874, 0.7027], ["Si", 0.0221, 0.7881, 0.5503], ["Si", 0.8763, 0.0748, 0.9073], ["O", 0.1899, 0.6745, 0.4498], ["O", 0.5352, 0.5227, 0.4808], ["O", 0.1002, 0.3906, 0.7515], ["Mg", 0.3262, 0.7133, 0.5602], ["O", 0.7679, 0.2627, 0.6146], ["Si", 0.7698, 0.8791, 0.6893], ["O", 0.9231, 0.3428, 0.6858], ["O", 0.1163, 0.6061, 0.9886], ["Si", 0.0706, 0.5212, 0.7663], ["Mg", 0.7269, 0.0052, 0.8416], ["O", 0.5696, 0.7357, 0.958], ["Si", 0.4354, 0.3434, 0.61], ["O", 0.0024, 0.7666, 0.9503]]}, "definitions": "The barrier for holes is the channel's valence edge less the insulator's, and that for electrons is the insulator's conduction edge less the channel's. By our own rule, the glass's valence edge passes over one filled level for every 20 anions, which in oxides usually puts it 0.2 to 0.7 eV under the highest, and with nitrogen can put it further. Its conduction edge passes over up to as many empty levels that are spread over fewer than ten atoms.", "notes_on_the_results": {"caveats": ["The channel has next to no gap in this calculation, and any that the real one has would lower the barrier for electrons."]}, "run_times": ["r²SCAN and HSE06 on the channel's crystal in our DFT code (8 atoms): 55 s on 16 vCPUs (Intel Xeon).", "melt, quench and vibrations of the glass with PET-MAD, 6 runs (120 atoms): 3,242 to 4,259 s each on 4 vCPUs (AMD EPYC).", "r²SCAN relaxation of the glass in our DFT code, 6 runs (120 atoms): 161 to 710 s each on 16 vCPUs (Intel Xeon).", "levels of the glass in our DFT code, once with HSE06 and twice with dielectric-dependent PBE0, 6 runs (120 atoms): 285 to 844 s each on 16 vCPUs (AMD EPYC, Intel Xeon).", "melt and quench of the insulator on the channel with PET-MAD, 10 runs (259 atoms): 1,016 to 1,656 s each on 16 vCPUs (AMD EPYC).", "r²SCAN relaxation of the stack in our DFT code, 10 runs (259 atoms): 258 to 448 s each on 16 vCPUs (AMD EPYC, Intel Xeon)."]}